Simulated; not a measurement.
{"formula": "YPd15In4", "space_group": "P4/mmm", "property": "optical response and colour of a metal", "method": {"name": "r²SCAN", "program": "dft", "known_error": "In our tests on 21 metals, its reflectance near 633 nm missed the measured one by 4 percentage points in the median, but by 19 to 28 in copper, TiN and AuAl₂, and in an earlier test by 38 in VN."}, "notes": ["The spectrum is that of independent particles, without local fields or spin–orbit coupling. The free electrons' damping isn't calculated, but taken as 0.1 eV. The transitions between bands are smeared by 0.1 eV, and their lifetimes, which would smooth peaks and dips, are left out.", "A reflectance is a flat surface's at normal incidence, and the colour is that of its mirror reflection in daylight. They and ε are means over polarisations. The film is free-standing and has that mean ε, and the sunlight is AM1.5G. The sphere is far smaller than the wavelength, and a value for a range is a mean over photon energy.", "The lowest plasmon is taken as the first energy at which ε₁ rises through zero with an ε₂ under 2, or under 5 if that zero is sharp."], "values": {"unscreened_plasma_energy_of_free_electrons_eV": 3.8, "least_unscreened_plasma_energy_over_polarisations_eV": 2.82, "polarisation_of_plasmon_and_onset": "across c", "lowest_plasmon_eV": null, "interband_onset_eV": null, "reflectance_percent": {"450 nm": 56, "550 nm": 64, "633 nm": 64, "650 nm": 63}, "permittivity_at_633_nm": {"ε1": -5.8, "ε2": 31}, "interband_ε2": {"0.5 eV": 95, "0.75 eV": 35, "1 eV": 23, "1.25 eV": 22, "1.5 eV": 27, "2 eV": 30, "3 eV": 12, "5 eV": 6.3}, "plasmonic_quality_−ε1/ε2_at_633_nm": 0.19, "colour_CIELAB": {"L*": 84, "a*": 1, "b*": 7, "C*": 7}, "sunlight_absorbed_by_an_opaque_piece_percent": 39, "daylight_through_a_10_nm_film_percent": 21, "width_of_hyperbolic_range_eV": 0.0, "absorption_of_a_small_sphere_in_water_um2_per_um3": {"400 to 700 nm": 16, "700 to 1350 nm": 5.2}, "mean_interband_ε2_from_800_to_2500_nm": 33}, "structure": {"cell": {"a": 4.023, "c": 20.061}, "sites": [["Y", "1a", 0, 0, 0], ["Pd", "1c", 0.5, 0.5, 0], ["Pd", "2e", 0, 0.5, 0.5], ["Pd", "2h", 0.5, 0.5, 0.2024], ["Pd", "2h", 0.5, 0.5, 0.4014], ["Pd", "4i", 0, 0.5, 0.1046], ["Pd", "4i", 0, 0.5, 0.3023], ["In", "2g", 0, 0, 0.2044], ["In", "2g", 0, 0, 0.4011]], "relaxed_in": "r²SCAN", "starting_structure": "a calculated one from the Alexandria database"}, "ground_state": {"method": "r²SCAN", "program": "dft", "energy_above_hull_meV_per_atom": 25, "magnetic_order": "none"}, "notes_on_the_results": {"notes": ["The free electrons' plasma energy is 3.80 eV (4.2 across c and 2.8 along c). The plasmon is given for light polarised across c, where the crystal conducts best. That polarisation's ε₁ first rises through zero at 1.20 eV, but with an ε₂ of 23 that is too damped to count as a plasmon. That polarisation has no plasmon up to 24 eV.", "Up to 8 eV, the mean ε₂ of the transitions between bands has a local peak of 31 at 1.8 eV. For light polarised across c, the ε₂ of the transitions between bands is already over 1 at 0.3 eV, the lowest energy that is looked at, so no onset is given.", "At 633 nm, depending on the polarisation, it reflects 63% across c and 66% along c, a contrast of 3 points.", "The absorption of a small sphere of it in water has no strong, clear peak between 0.5 and 5 eV, but rises to 80 μm² per μm³ by 5 eV. The sphere's plasmon needs ε₁ near −3.5 and a small ε₂.", "From 1.73 eV to 1.82 eV, ε₁ is negative for one polarisation and positive for another, and that is the widest of several such stretches. But to count as hyperbolic it has to be larger in size than ε₂ in both, and no such range is 0.05 eV wide. Within that stretch it comes nearest at 1.80 eV, where ε is −0.94 + 30i across c and 1.6 + 35i along c."]}, "run_times": {"this_property": ["r²SCAN single point with independent-particle optics (20 atoms, 256 k-points, 128-point k-mesh for the optics, 346 bands, k·p interpolation between the k-points): 2.3 min on 16 vCPUs (Intel Xeon)."]}}